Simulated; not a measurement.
{"pair": "Fe–Y", "atomic_numbers": [26, 39], "series": ["Short-range repulsion between Fe and another atom", "Short-range repulsion between Y and another atom"], "about": "The energy of two neutral atoms as they're pushed together, over that of the separate atoms in the same method. It sets how an ion scatters and slows in plasma etching, sputtering and implantation. Each value is that of the lowest electronic state found with the nuclei at rest. A real collision can be too fast to stay in that state, and can eject electrons, and in a solid the neighbours change the last few eV.", "method": "All-electron calculations in PySCF, spin-unrestricted, with scalar relativity (spin-free X2C), Gaussian nuclei, density fitting and no spin–orbit coupling. The basis is Dyall's uncontracted all-electron triple-zeta one, to which we added even-tempered diffuse functions, and d and f functions in its gaps. It has no counterpoise correction. Of the functionals, r²SCAN is the main one, and only ωB97M-V has a term for dispersion.", "search": "At each distance r²SCAN searched the spins and the numbers of filled σ, π, δ and φ orbitals, in the like double-zeta basis, with real orbitals and the symmetry C2v. It moved one electron at a time, tried the neighbouring distances' configurations and orbitals, and tried opposite spins on the two atoms. The other methods ranked up to twelve of its configurations within 2 eV of its lowest, in that basis. Its own lowest few and each of theirs were then run in the triple-zeta basis, where each method gives its lowest. They all start from r²SCAN's orbitals, so they can miss a state that it puts higher or lacks, as where Hartree–Fock would part the two spins further, or slide into another of the same symmetry. No solution's stability was tested, so one may be a saddle point, and too high. For each free atom, up to eight within 2 eV were run in every method. A d-block atom was also run from every high-spin filling of its s and d orbitals, and of their hybrids. Under about 100 eV, Hartree–Fock then made a like search of its own for the pair, and gives the lower of its two results. MP2 and CCSD(T) weren't run on that search's states.", "correlated_methods": "CCSD(T) is unrestricted MP2 in the triple-zeta basis, plus the difference between CCSD(T) and MP2 in the double-zeta one, without its highest empty orbitals. For the pair it's the lowest over the configurations that are lowest in r²SCAN, ωB97M-V or MP2. A run with an amplitude over 0.6 has broken down, and isn't counted, for the pair or for an atom. CCSD(T) also needs the same Hartree–Fock determinant in both bases. So under 100 eV it isn't given where a jump in the difference between their MP2 correlation energies suggests otherwise, as at about 0.2% of points. MP2 and CCSD(T) correlate the outer 17 of the 65 electrons, and are given only at distances where a gap still lies between those and the rest. In MP2 tests of four heavy pairs that freeze shallow shells, that raised the repulsion by up to 4% at 20 to 110 eV, and by up to 16% at a few eV.", "formulas": "ZBL, Kr–C and Molière aren't calculations of this pair. They're the general screened Coulomb formulas that simulators of sputtering and implantation use, with the last two on Firsov's screening length, as in SDTrimSP's manual (Mutzke et al., report IPP 2019-02).", "numerical_checks": "A sample of 89 pairs was searched again, about twice as widely. Atoms with open d shells are the hardest to search, and there is one such atom in 39 of those pairs, and two in 14. Of the sample's 1845 distances, the second search was over 0.05 eV lower at 5 (at worst by 0.08 eV, for Mg–La at 2.2 Å, or 4% of its energy of 2.11 eV), and the first at 4 (at worst by 0.12 eV, for Br–Zr at 2 Å, or 7.1% of its energy of -1.67 eV). At 24 test geometries of 12 pairs, a much finer grid, exact integrals on the same density, and dropping fewer nearly dependent functions each moved r²SCAN's repulsion by at most 0.004 eV, and at most 0.7%.", "lab_check": "This sort of pair hasn't been checked against measurements, which we have only for pairs of noble gases. Pairs of noble gases missed our check against 26 curves of 14 pairs, which were fitted to the scattering of fast beams between 1954 and 1974, and mostly come from one review (Leonas, Sov. Phys. Usp. 15, 266 (1973)). At the middles of those curves, from 0.4 to 78 eV, r²SCAN's closest approach is off by a mean 5.4% (the mark was 5%, the signed mean is +3.7% and the worst 13%), CCSD(T)'s by 5.4% and the ZBL formula's by 9.7%. In its changes between pairs, of a mean 0.61 Å, r²SCAN is off by 21% (the mark was a third), with the right sign in 219 of the 222 over 0.1 Å.", "doubts": ["Some of these results are doubtful; see the notes after them."], "free_atoms_in_r²SCAN": {"Fe": {"spin": 4, "highest_filled_level_eV": -4.53}, "Y": {"spin": 1, "highest_filled_level_eV": -3.2}}, "energies_eV": [{"distance_Å": 0.25, "r²SCAN": 10357.6, "LDA": 10334.6, "PBE0": 10351.9, "ωB97M-V": 10357.7, "Hartree–Fock": 10366.3, "MP2": 10363.8, "CCSD(T)": 10364.1, "ZBL": 10526.3, "Kr–C": 10362.8, "Molière": 10377.0}, {"distance_Å": 0.3, "r²SCAN": 6841.0, "LDA": 6822.0, "PBE0": 6837.0, "ωB97M-V": 6841.8, "Hartree–Fock": 6851.9, "MP2": 6849.7, "CCSD(T)": 6849.8, "ZBL": 6819.2, "Kr–C": 6759.6, "Molière": 7011.6}, {"distance_Å": 0.35, "r²SCAN": 4536.3, "LDA": 4522.2, "PBE0": 4533.6, "ωB97M-V": 4537.6, "Hartree–Fock": 4542.9, "ZBL": 4611.6, "Kr–C": 4591.8, "Molière": 4958.0}, {"distance_Å": 0.4, "r²SCAN": 3140.9, "LDA": 3129.5, "PBE0": 3139.2, "ωB97M-V": 3142.4, "Hartree–Fock": 3147.5, "ZBL": 3225.1, "Kr–C": 3217.4, "Molière": 3619.7}, {"distance_Å": 0.45, "r²SCAN": 2255.8, "LDA": 2245.3, "PBE0": 2254.9, "ωB97M-V": 2257.4, "Hartree–Fock": 2265.4, "ZBL": 2317.2, "Kr–C": 2311.2, "Molière": 2704.2}, {"distance_Å": 0.5, "r²SCAN": 1649.3, "LDA": 1639.6, "PBE0": 1648.2, "ωB97M-V": 1650.5, "Hartree–Fock": 1657.6, "ZBL": 1702.0, "Kr–C": 1694.8, "Molière": 2054.9}, {"distance_Å": 0.6, "r²SCAN": 925.7, "LDA": 918.6, "PBE0": 924.9, "ωB97M-V": 926.6, "Hartree–Fock": 931.6, "ZBL": 967.1, "Kr–C": 957.9, "Molière": 1230.0}, {"distance_Å": 0.7, "r²SCAN": 528.7, "LDA": 522.8, "PBE0": 528.8, "ωB97M-V": 530.3, "Hartree–Fock": 537.6, "MP2": 528.8, "CCSD(T)": 530.9, "ZBL": 579.0, "Kr–C": 570.3, "Molière": 760.9}, {"distance_Å": 0.8, "r²SCAN": 294.0, "LDA": 289.4, "PBE0": 294.1, "ωB97M-V": 295.4, "Hartree–Fock": 301.4, "MP2": 293.1, "CCSD(T)": 295.2, "ZBL": 360.3, "Kr–C": 353.0, "Molière": 481.3}, {"distance_Å": 0.9, "r²SCAN": 167.5, "LDA": 163.6, "PBE0": 167.8, "ωB97M-V": 168.9, "Hartree–Fock": 175.1, "MP2": 166.2, "CCSD(T)": 168.7, "ZBL": 231.1, "Kr–C": 225.0, "Molière": 309.5}, {"distance_Å": 1.0, "r²SCAN": 97.63, "LDA": 94.08, "PBE0": 98.09, "ωB97M-V": 99.05, "Hartree–Fock": 105.9, "MP2": 96.05, "CCSD(T)": 98.94, "ZBL": 151.9, "Kr–C": 146.7, "Molière": 201.6}, {"distance_Å": 1.1, "r²SCAN": 57.3, "LDA": 53.93, "PBE0": 57.9, "ωB97M-V": 58.79, "Hartree–Fock": 66.39, "MP2": 55.21, "CCSD(T)": 58.76, "ZBL": 102.0, "Kr–C": 97.25, "Molière": 132.6}, {"distance_Å": 1.2, "r²SCAN": 33.06, "LDA": 29.79, "PBE0": 33.81, "ωB97M-V": 34.66, "Hartree–Fock": 42.94, "MP2": 30.24, "CCSD(T)": 34.59, "ZBL": 69.75, "Kr–C": 65.35, "Molière": 88.0}, {"distance_Å": 1.3, "r²SCAN": 18.23, "LDA": 15.04, "PBE0": 19.13, "ωB97M-V": 19.96, "Hartree–Fock": 28.8, "MP2": 14.68, "CCSD(T)": 19.76, "ZBL": 48.51, "Kr–C": 44.37, "Molière": 58.79}, {"distance_Å": 1.4, "r²SCAN": 9.277, "LDA": 6.15, "PBE0": 10.31, "ωB97M-V": 11.14, "Hartree–Fock": 19.76, "MP2": 5.493, "CCSD(T)": 10.78, "ZBL": 34.26, "Kr–C": 30.38, "Molière": 39.51}, {"distance_Å": 1.5, "r²SCAN": 4.082, "LDA": 1.009, "PBE0": 5.244, "ωB97M-V": 6.063, "Hartree–Fock": 14.02, "MP2": 1.372, "CCSD(T)": 5.625, "ZBL": 24.54, "Kr–C": 20.94, "Molière": 26.69}, {"distance_Å": 1.6, "r²SCAN": 1.269, "LDA": -1.756, "PBE0": 2.534, "ωB97M-V": 3.354, "Hartree–Fock": 10.45, "MP2": 1.009, "ZBL": 17.8, "Kr–C": 14.52, "Molière": 18.11}, {"distance_Å": 1.8, "r²SCAN": -1.299, "LDA": -3.72, "PBE0": -0.119, "ωB97M-V": 0.633, "Hartree–Fock": 6.154, "MP2": -2.135, "CCSD(T)": 0.305, "ZBL": 9.704, "Kr–C": 7.068, "Molière": 8.433}, {"distance_Å": 2.0, "r²SCAN": -1.932, "LDA": -4.172, "PBE0": -0.735, "ωB97M-V": 0.051, "Hartree–Fock": 3.469, "MP2": 1.252, "ZBL": 5.501, "Kr–C": 3.489, "Molière": 3.976}], "closest_approach": {"about": "The turning point of a head-on collision with that energy in the centre-of-mass frame, by interpolating each method's energies.", "values": [{"energy_eV": 1, "distance_Å": {"r²SCAN": 1.613, "LDA": 1.5, "PBE0": 1.683, "ωB97M-V": 1.75, "CCSD(T)": 1.647, "ZBL": 2.669, "Kr–C": 2.361, "Molière": 2.374}, "formulas'_errors_in_%_of_r²SCAN's_distance": {"ZBL": 65.4, "Kr–C": 46.4, "Molière": 47.1}, "of_the_methods_but_Hartree–Fock": {"spread_in_%_of_r²SCAN's_distance": 15.5, "against_ZBL": "all stop the atoms closer together"}}, {"energy_eV": 3, "distance_Å": {"r²SCAN": 1.532, "LDA": 1.454, "PBE0": 1.579, "ωB97M-V": 1.616, "MP2": 1.444, "CCSD(T)": 1.562, "ZBL": 2.227, "Kr–C": 2.043, "Molière": 2.076}, "formulas'_errors_in_%_of_r²SCAN's_distance": {"ZBL": 45.4, "Kr–C": 33.4, "Molière": 35.5}, "of_the_methods_but_Hartree–Fock": {"spread_in_%_of_r²SCAN's_distance": 11.3, "against_ZBL": "all stop the atoms closer together"}}, {"energy_eV": 10, "distance_Å": {"r²SCAN": 1.39, "LDA": 1.35, "PBE0": 1.405, "ωB97M-V": 1.418, "Hartree–Fock": 1.616, "MP2": 1.342, "CCSD(T)": 1.412, "ZBL": 1.79, "Kr–C": 1.703, "Molière": 1.755}, "formulas'_errors_in_%_of_r²SCAN's_distance": {"ZBL": 28.8, "Kr–C": 22.6, "Molière": 26.3}, "of_the_methods_but_Hartree–Fock": {"spread_in_%_of_r²SCAN's_distance": 5.4, "against_ZBL": "all stop the atoms closer together"}}, {"energy_eV": 30, "distance_Å": {"r²SCAN": 1.217, "LDA": 1.199, "PBE0": 1.222, "ωB97M-V": 1.227, "Hartree–Fock": 1.289, "MP2": 1.201, "CCSD(T)": 1.226, "ZBL": 1.439, "Kr–C": 1.403, "Molière": 1.47}, "formulas'_errors_in_%_of_r²SCAN's_distance": {"ZBL": 18.3, "Kr–C": 15.3, "Molière": 20.8}, "of_the_methods_but_Hartree–Fock": {"spread_in_%_of_r²SCAN's_distance": 2.3, "against_ZBL": "all stop the atoms closer together"}}, {"energy_eV": 100, "distance_Å": {"r²SCAN": 0.996, "LDA": 0.989, "PBE0": 0.996, "ωB97M-V": 0.998, "Hartree–Fock": 1.012, "MP2": 0.993, "CCSD(T)": 0.998, "ZBL": 1.105, "Kr–C": 1.093, "Molière": 1.169}, "formulas'_errors_in_%_of_r²SCAN's_distance": {"ZBL": 11.0, "Kr–C": 9.8, "Molière": 17.4}, "of_the_methods_but_Hartree–Fock": {"spread_in_%_of_r²SCAN's_distance": 0.9, "against_ZBL": "all stop the atoms closer together"}}, {"energy_eV": 300, "distance_Å": {"r²SCAN": 0.796, "LDA": 0.794, "PBE0": 0.797, "ωB97M-V": 0.797, "Hartree–Fock": 0.801, "MP2": 0.796, "CCSD(T)": 0.797, "ZBL": 0.841, "Kr–C": 0.835, "Molière": 0.907}, "formulas'_errors_in_%_of_r²SCAN's_distance": {"ZBL": 5.5, "Kr–C": 4.9, "Molière": 13.9}, "of_the_methods_but_Hartree–Fock": {"spread_in_%_of_r²SCAN's_distance": 0.4, "against_ZBL": "all stop the atoms closer together"}}, {"energy_eV": 1000, "distance_Å": {"r²SCAN": 0.586, "LDA": 0.585, "PBE0": 0.586, "ωB97M-V": 0.586, "Hartree–Fock": 0.587, "ZBL": 0.594, "Kr–C": 0.592, "Molière": 0.642}, "formulas'_errors_in_%_of_r²SCAN's_distance": {"ZBL": 1.3, "Kr–C": 1.0, "Molière": 9.6}, "of_the_methods_but_Hartree–Fock": {"spread_in_%_of_r²SCAN's_distance": 0.2, "against_ZBL": "all stop the atoms closer together"}}, {"energy_eV": 3000, "distance_Å": {"r²SCAN": 0.4067, "LDA": 0.4061, "PBE0": 0.4066, "ωB97M-V": 0.4067, "Hartree–Fock": 0.407, "ZBL": 0.4106, "Kr–C": 0.4103, "Molière": 0.4318}, "formulas'_errors_in_%_of_r²SCAN's_distance": {"ZBL": 1.0, "Kr–C": 0.9, "Molière": 6.2}, "of_the_methods_but_Hartree–Fock": {"spread_in_%_of_r²SCAN's_distance": 0.2, "against_ZBL": "all stop the atoms closer together"}}]}, "momentum_transfer_cross_section": {"about": "The classical scattering integral of 1 − cos θ over the impact area, at that energy in the centre-of-mass frame, by our own quadrature. A calculated curve counts only where it's positive, so the pair's attraction is left out. The nuclear stopping is the energy that the moving atom loses to one at rest, integrated over the impact area, and so is that area times half its loss in a head-on collision. It's for the elements' mean masses, and leaves out electronic stopping.", "values": [{"energy_eV": 100, "area_Å²": {"r²SCAN": 3.56, "LDA": 3.51, "PBE0": 3.56, "ωB97M-V": 3.57, "CCSD(T)": 3.58, "ZBL": 4.5, "Kr–C": 4.39, "Molière": 4.94}, "formulas'_errors_in_%_of_r²SCAN's_area": {"ZBL": 26.5, "Kr–C": 23.2, "Molière": 38.8}, "nuclear_stopping": {"Fe on Y": {"energy_in_the_laboratory_eV": 163, "eV_Å²": {"r²SCAN": 275.0, "ZBL": 348.0}}, "Y on Fe": {"energy_in_the_laboratory_eV": 259, "eV_Å²": {"r²SCAN": 437.0, "ZBL": 553.0}}}}, {"energy_eV": 300, "area_Å²": {"r²SCAN": 2.33, "LDA": 2.31, "PBE0": 2.33, "ωB97M-V": 2.33, "CCSD(T)": 2.33, "ZBL": 2.68, "Kr–C": 2.65, "Molière": 3.09}, "formulas'_errors_in_%_of_r²SCAN's_area": {"ZBL": 15.1, "Kr–C": 13.7, "Molière": 32.6}, "nuclear_stopping": {"Fe on Y": {"energy_in_the_laboratory_eV": 488, "eV_Å²": {"r²SCAN": 539.0, "ZBL": 620.0}}, "Y on Fe": {"energy_in_the_laboratory_eV": 778, "eV_Å²": {"r²SCAN": 858.0, "ZBL": 987.0}}}}, {"energy_eV": 1000, "area_Å²": {"r²SCAN": 1.34, "LDA": 1.33, "PBE0": 1.34, "ωB97M-V": 1.34, "ZBL": 1.39, "Kr–C": 1.38, "Molière": 1.64}, "formulas'_errors_in_%_of_r²SCAN's_area": {"ZBL": 4.2, "Kr–C": 3.5, "Molière": 22.8}, "nuclear_stopping": {"Fe on Y": {"energy_in_the_laboratory_eV": 1628, "eV_Å²": {"r²SCAN": 1030.0, "ZBL": 1080.0}}, "Y on Fe": {"energy_in_the_laboratory_eV": 2592, "eV_Å²": {"r²SCAN": 1640.0, "ZBL": 1710.0}}}}, {"energy_eV": 3000, "area_Å²": {"r²SCAN": 0.688, "LDA": 0.686, "PBE0": 0.687, "ωB97M-V": 0.688, "ZBL": 0.698, "Kr–C": 0.696, "Molière": 0.8}, "formulas'_errors_in_%_of_r²SCAN's_area": {"ZBL": 1.5, "Kr–C": 1.2, "Molière": 16.2}, "nuclear_stopping": {"Fe on Y": {"energy_in_the_laboratory_eV": 4884, "eV_Å²": {"r²SCAN": 1590.0, "ZBL": 1620.0}}, "Y on Fe": {"energy_in_the_laboratory_eV": 7776, "eV_Å²": {"r²SCAN": 2530.0, "ZBL": 2570.0}}}}]}, "electronic_states": {"about": "In r²SCAN. The screening is the energy as a share of the bare nuclei's repulsion. The spin is the excess of electrons with one spin over those with the other, or 2S. Where S² is well over S(S + 1), the determinant mixes several spin states, and its spin needn't be the true ground state's. Other methods' spins are given where their lowest configuration's differs. A dipole is positive if the second atom's end is. The next configuration's energy is over the lowest's, and is given only where one that was run lies within 1 eV. It has to differ in its numbers of σ, π, δ or φ electrons, or of doubly filled orbitals.", "values": [{"distance_Å": 0.25, "screening": 0.177, "electrons": "26 σ, 27 π, 12 δ", "spin": 1, "S²": 0.76, "highest_filled_level_eV": -3.57, "dipole_D": 5.84, "starts_tried": 10}, {"distance_Å": 0.3, "screening": 0.141, "electrons": "28 σ, 25 π, 12 δ", "spin": 1, "S²": 0.76, "highest_filled_level_eV": -4.36, "dipole_D": 3.03, "spin_in_other_methods": {"Hartree–Fock": 3}, "next_configuration_eV": 0.46, "starts_tried": 13}, {"distance_Å": 0.35, "screening": 0.109, "electrons": "27 σ, 26 π, 12 δ", "spin": 3, "S²": 3.76, "highest_filled_level_eV": -5.22, "dipole_D": 2.84, "spin_in_other_methods": {"LDA": 1}, "next_configuration_eV": 0.44, "starts_tried": 18}, {"distance_Å": 0.4, "screening": 0.086, "electrons": "27 σ, 26 π, 12 δ", "spin": 3, "S²": 3.76, "highest_filled_level_eV": -4.97, "dipole_D": 2.44, "starts_tried": 20}, {"distance_Å": 0.45, "screening": 0.0695, "electrons": "27 σ, 28 π, 10 δ", "spin": 3, "S²": 3.75, "highest_filled_level_eV": -4.95, "dipole_D": 1.59, "next_configuration_eV": 0.97, "starts_tried": 20}, {"distance_Å": 0.5, "screening": 0.0565, "electrons": "28 σ, 28 π, 9 δ", "spin": 1, "S²": 0.85, "highest_filled_level_eV": -3.94, "dipole_D": 0.05, "next_configuration_eV": 0.31, "starts_tried": 20}, {"distance_Å": 0.6, "screening": 0.038, "electrons": "29 σ, 28 π, 8 δ", "spin": 1, "S²": 0.76, "highest_filled_level_eV": -2.98, "dipole_D": -0.16, "next_configuration_eV": 0.13, "starts_tried": 21}, {"distance_Å": 0.7, "screening": 0.0253, "electrons": "29 σ, 28 π, 8 δ", "spin": 1, "S²": 0.77, "highest_filled_level_eV": -2.87, "dipole_D": 0.22, "starts_tried": 12}, {"distance_Å": 0.8, "screening": 0.0161, "electrons": "29 σ, 28 π, 8 δ", "spin": 1, "S²": 0.76, "highest_filled_level_eV": -2.97, "dipole_D": -0.03, "starts_tried": 6}, {"distance_Å": 0.9, "screening": 0.0103, "electrons": "29 σ, 28 π, 8 δ", "spin": 1, "S²": 0.75, "highest_filled_level_eV": -2.95, "dipole_D": 1.14, "starts_tried": 6}, {"distance_Å": 1.0, "screening": 0.00669, "electrons": "29 σ, 28 π, 8 δ", "spin": 1, "S²": 0.75, "highest_filled_level_eV": -2.91, "dipole_D": 2.09, "starts_tried": 6}, {"distance_Å": 1.1, "screening": 0.00432, "electrons": "29 σ, 28 π, 8 δ", "spin": 1, "S²": 0.75, "highest_filled_level_eV": -2.89, "dipole_D": 2.71, "starts_tried": 6}, {"distance_Å": 1.2, "screening": 0.00272, "electrons": "29 σ, 28 π, 8 δ", "spin": 1, "S²": 0.75, "highest_filled_level_eV": -2.89, "dipole_D": 3.06, "starts_tried": 6}, {"distance_Å": 1.3, "screening": 0.00162, "electrons": "29 σ, 28 π, 8 δ", "spin": 1, "S²": 0.75, "highest_filled_level_eV": -2.95, "dipole_D": 3.18, "starts_tried": 13}, {"distance_Å": 1.4, "screening": 0.000889, "electrons": "29 σ, 28 π, 8 δ", "spin": 1, "S²": 0.75, "highest_filled_level_eV": -3.05, "dipole_D": 3.14, "starts_tried": 14}, {"distance_Å": 1.5, "screening": 0.000419, "electrons": "29 σ, 28 π, 8 δ", "spin": 1, "S²": 0.75, "highest_filled_level_eV": -3.2, "dipole_D": 3.03, "starts_tried": 14}, {"distance_Å": 1.6, "screening": 0.000139, "electrons": "29 σ, 28 π, 8 δ", "spin": 1, "S²": 0.76, "highest_filled_level_eV": -3.23, "dipole_D": 2.96, "next_configuration_eV": 0.43, "starts_tried": 14}, {"distance_Å": 1.8, "screening": -0.00016, "electrons": "30 σ, 28 π, 7 δ", "spin": 1, "S²": 1.12, "highest_filled_level_eV": -3.64, "dipole_D": 1.97, "spin_in_other_methods": {"Hartree–Fock": 3}, "next_configuration_eV": 0.73, "starts_tried": 18}, {"distance_Å": 2.0, "screening": -0.000265, "electrons": "30 σ, 28 π, 7 δ", "spin": 1, "S²": 1.41, "highest_filled_level_eV": -3.25, "dipole_D": 2.67, "spin_in_other_methods": {"Hartree–Fock": 3, "MP2": 3}, "next_configuration_eV": 0.87, "starts_tried": 16}]}, "convergence_with_the_basis": [{"distance_Å": 0.4, "r²SCAN_eV": {"double_zeta": 3176.5, "triple_zeta": 3140.9, "quadruple_zeta": 3137.3}, "triple_over_quadruple_in_%": 0.1}, {"distance_Å": 0.8, "r²SCAN_eV": {"double_zeta": 296.5, "triple_zeta": 294.0, "quadruple_zeta": 293.4}, "triple_over_quadruple_in_%": 0.2}, {"distance_Å": 1.2, "r²SCAN_eV": {"double_zeta": 33.51, "triple_zeta": 33.06, "quadruple_zeta": 32.89}, "triple_over_quadruple_in_%": 0.5}, {"distance_Å": 1.5, "r²SCAN_eV": {"double_zeta": 4.144, "triple_zeta": 4.082, "quadruple_zeta": 4.027}, "triple_over_quadruple_in_%": 1.4}], "against_VASP": {"about": "How close VASP's PAW files can come. These are other runs than those above: r²SCAN without spin and with Fermi smearing of 0.3 eV, for the pair and its atoms, so that both codes treat spin and occupations alike. The values are free energies. VASP had its PBE-made files, a cubic box of 11 Å and the stated cutoff. Its error is against PySCF with all electrons, and includes those of its frozen cores, its overlapping spheres, its cutoff and its box, and that of PySCF's basis. The box's reached 3.5% in tests with Cs, at 3 eV. VASP's error is given as a percentage only where the all-electron repulsion is over 3 eV. A null is a run that didn't converge or finish, as VASP's may not where its spheres overlap far.", "values": [{"distance_Å": 0.9, "all_electrons_eV": 164.6, "VASP_eV": {"Fe and Y_sv at 400 eV": 160.7, "Fe_pv and Y_sv at 400 eV": 233.4, "Fe_sv_GW and Y_sv_GW at 900 eV": 185.8}, "error_in_%": {"Fe and Y_sv at 400 eV": -2.4, "Fe_pv and Y_sv at 400 eV": 41.8, "Fe_sv_GW and Y_sv_GW at 900 eV": 12.9}}, {"distance_Å": 1.0, "all_electrons_eV": 94.78, "VASP_eV": {"Fe and Y_sv at 400 eV": 92.02, "Fe_pv and Y_sv at 400 eV": 140.7, "Fe_sv_GW and Y_sv_GW at 900 eV": 104.1}, "error_in_%": {"Fe and Y_sv at 400 eV": -2.9, "Fe_pv and Y_sv at 400 eV": 48.5, "Fe_sv_GW and Y_sv_GW at 900 eV": 9.8}}, {"distance_Å": 1.1, "all_electrons_eV": 54.45, "VASP_eV": {"Fe and Y_sv at 400 eV": 50.81, "Fe_pv and Y_sv at 400 eV": 85.73, "Fe_sv_GW and Y_sv_GW at 900 eV": 57.41}, "error_in_%": {"Fe and Y_sv at 400 eV": -6.7, "Fe_pv and Y_sv at 400 eV": 57.5, "Fe_sv_GW and Y_sv_GW at 900 eV": 5.4}}, {"distance_Å": 1.2, "all_electrons_eV": 30.21, "VASP_eV": {"Fe and Y_sv at 400 eV": 28.02, "Fe_pv and Y_sv at 400 eV": 50.57, "Fe_sv_GW and Y_sv_GW at 900 eV": 30.77}, "error_in_%": {"Fe and Y_sv at 400 eV": -7.2, "Fe_pv and Y_sv at 400 eV": 67.4, "Fe_sv_GW and Y_sv_GW at 900 eV": 1.9}}, {"distance_Å": 1.3, "all_electrons_eV": 15.38, "VASP_eV": {"Fe and Y_sv at 400 eV": 15.25, "Fe_pv and Y_sv at 400 eV": 27.14, "Fe_sv_GW and Y_sv_GW at 900 eV": 15.27}, "error_in_%": {"Fe and Y_sv at 400 eV": -0.8, "Fe_pv and Y_sv at 400 eV": 76.5, "Fe_sv_GW and Y_sv_GW at 900 eV": -0.7}}, {"distance_Å": 1.4, "all_electrons_eV": 6.419, "VASP_eV": {"Fe and Y_sv at 400 eV": 7.19, "Fe_pv and Y_sv at 400 eV": 12.4, "Fe_sv_GW and Y_sv_GW at 900 eV": 6.223}, "error_in_%": {"Fe and Y_sv at 400 eV": 12.0, "Fe_pv and Y_sv at 400 eV": 93.1, "Fe_sv_GW and Y_sv_GW at 900 eV": -3.1}}, {"distance_Å": 1.5, "all_electrons_eV": 1.2, "VASP_eV": {"Fe and Y_sv at 400 eV": 2.027, "Fe_pv and Y_sv at 400 eV": 3.914, "Fe_sv_GW and Y_sv_GW at 900 eV": 1.056}}, {"distance_Å": 1.6, "all_electrons_eV": -1.694, "VASP_eV": {"Fe and Y_sv at 400 eV": -1.065, "Fe_pv and Y_sv at 400 eV": -0.542, "Fe_sv_GW and Y_sv_GW at 900 eV": -1.78}}, {"distance_Å": 1.8, "all_electrons_eV": -3.947, "VASP_eV": {"Fe and Y_sv at 400 eV": -3.692, "Fe_pv and Y_sv at 400 eV": -3.689, "Fe_sv_GW and Y_sv_GW at 900 eV": -3.978}}, {"distance_Å": 2.0, "all_electrons_eV": -4.299, "VASP_eV": {"Fe and Y_sv at 400 eV": -4.201, "Fe_pv and Y_sv at 400 eV": -4.191, "Fe_sv_GW and Y_sv_GW at 900 eV": -4.309}}, {"distance_Å": 2.2, "all_electrons_eV": null, "VASP_eV": {"Fe and Y_sv at 400 eV": -3.94, "Fe_pv and Y_sv at 400 eV": -3.928, "Fe_sv_GW and Y_sv_GW at 900 eV": -3.982}}]}, "notes_on_the_results": {"doubts": ["CCSD(T) isn't given at 2 Å, where it probably missed its lowest state.", "CCSD(T) isn't given at 1.6 Å, where its two bases seem to have ended in unlike determinants.", "At 1.4, 1.5, 1.8, 2 Å a coupled-cluster amplitude is over 0.25, so one determinant describes the pair poorly, and MP2 and CCSD(T) are less sure there.", "At 1.2, 1.3, 1.4, 1.5, 1.8 Å MP2 is over 1.5 eV and over 10% from CCSD(T), so its second order isn't enough there."]}, "run_times": ["a free atom's levels in PySCF, in r²SCAN and then Hartree–Fock, to choose its frozen core, 2 runs (1 atoms): 4 to 9 s each on 16 vCPUs (AMD EPYC).", "all-electron runs of a free atom in PySCF: a search of its configurations in r²SCAN, and then LDA, PBE0, ωB97M-V, Hartree–Fock, MP2 and CCSD(T), 2 runs (1 atoms): 88 to 127 s each on 16 vCPUs (AMD EPYC, Intel Xeon).", "all-electron runs of the pair at each distance in PySCF: a search of its configurations in r²SCAN, and then LDA, PBE0, ωB97M-V, Hartree–Fock, MP2 and CCSD(T) (2 atoms): 7,992 s on 32 vCPUs (Intel Xeon).", "a search of the pair's configurations, in all-electron Hartree–Fock in PySCF (2 atoms): 2,379 s on 16 vCPUs (AMD EPYC).", "all-electron runs of a free atom in PySCF, from each high-spin filling of its s and d orbitals: r²SCAN, LDA, PBE0, ωB97M-V, Hartree–Fock, MP2 and CCSD(T), 2 runs (1 atoms): 89 to 106 s each on 16 vCPUs (AMD EPYC).", "all-electron r²SCAN single points without spin in PySCF, of the pair and its atoms (2 atoms): 242 s on 16 vCPUs (AMD EPYC)."]}